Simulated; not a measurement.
{"formula": "PtP2", "space_group": "Pa-3", "property": "point defect", "of": {"defect": "C on P's site"}, "method": {"name": "r²SCAN supercell at one k-point, searched from several starting structures in PBEsol, corrected for its size, and set against HSE06's band edges", "program": "VASP 6.6.1, with our DFT code for the band edges and the permittivity, and pydefect 0.10.1 for the correction", "known_error": "Twenty-four acceptors' levels were 0.26 eV from measured ones on average, and mostly too deep; formation energies were 0.5 eV off for Schottky and Frenkel pairs, nearly all in halides, and a like calculation of neutral oxygen vacancies was 0.8 eV off."}, "notes": ["Charges from +1 to −1 were calculated, in a supercell of 48 atoms whose images lie 9.9 Å apart. There, at one mean-value k-point, away from Γ, VASP relaxed nine defect structures with PBEsol, and then, with r²SCAN, the best at each charge that the defect held. A relaxation stops, often at its first step in the second functional, once it is predicted to gain under 4 meV more in the first or 8 meV in the second, and that gain is counted. One that runs out of steps may have up to 50 meV left. The size correction (after Kumagai and Oba) uses a static permittivity of 19.9.", "The remaining notes are on the crystal's structure and ground state.", "The gap in r²SCAN is typically 20 to 30% too narrow, by our tests."], "caution": "Some of these results are doubtful; see the notes after them.", "structure": {"cell": {"a": 5.725}, "sites": [["Pt", "4a", 0, 0, 0], ["P", "8c", 0.39, 0.39, 0.39]], "relaxed_in": "r²SCAN", "starting_structure": "a measured one from the Crystallography Open Database"}, "values": {"host_band_gap_eV": 1.68, "stable_charges": [1, -1], "further_charges_may_be_stable": true, "transition_levels": [{"charges": "+1/-1", "above_valence_band_eV": 0.07, "below_conduction_band_eV": 1.61}], "formation_energy_with_fermi_level_at_valence_band_top_eV": {"+1": 3.1, "-1": 3.25}, "formation_energy_with_fermi_level_in_mid_gap_eV": 2.41, "growth_for_these_energies": {"favours_the_defect": "most", "chemical_potentials_from_elements_at_0_K_eV": {"C": 0.0, "P": -1.1}, "in_equilibrium_with": ["elemental C", "solid Pt₅P₂ from the Materials Project"]}}, "ground_state": {"method": "r²SCAN", "program": "our DFT code", "energy_above_hull_meV_per_atom": 0, "magnetic_order": "none"}, "notes_on_the_results": {"notes": ["Aligned by the mean electrostatic potential, HSE06's valence-band top lies 0.25 eV below r²SCAN's, and its conduction-band bottom 0.11 eV above r²SCAN's, whose gap is 1.31 eV with the supercell's settings. These values leave out spin–orbit coupling, which hardly changes the ground state's gap. Unless it is said below, a deep level stays put while those edges move, so its depth changes by that edge's shift.", "The level (+1/−1) takes more than one electron at once, but there the charge 0 lies 0.07 eV higher by a hydrogen-like estimate, so near that a negative U isn't shown.", "At a charge of −1, it has 1 P at 1.86 Å and 3 Pt at 2.33 Å, where P had 1 P at 2.18 Å and 3 Pt at 2.40 Å. At a charge of +1, it has 1 P at 1.81 Å and 2 Pt at 2.15 Å, where P had 1 P at 2.18 Å and 3 Pt at 2.40 Å (of which 1 Pt is now 3.04 Å away), and lies 0.6 Å off the site.", "The level (+1/−1) lies so near the valence-band top that the charge +1 may not be stable. Only the nearest neighbours are listed, so longer bonds may be left out.", "The remaining notes are on the crystal's structure and ground state.", "Learned potentials relaxed some other structures of this formula and put them higher, and DFT didn't calculate them, so one may still be lower."]}, "run_times": {"this_property": ["Our DFT code, r²SCAN single point (12 atoms, 54 k-points): 6 s on 4 vCPUs (AMD EPYC).", "Our DFT code, HSE06 single point with band energies (12 atoms, 5×5×5 k-mesh, bands at 4 k-points): 63 s on 16 vCPUs (AMD EPYC).", "Our DFT code, r²SCAN single point with band energies (12 atoms, 5×5×5 k-mesh, bands at 4 k-points): 5 s on 4 vCPUs (AMD EPYC).", "Our DFT code, r²SCAN DFPT Γ-point phonons, permittivity and Born charges with their ground state (12 atoms, 5×5×5 k-mesh, 8×8×8 k-mesh for the density and further k-points of its own for the field's response): 48 s on 16 vCPUs (AMD EPYC).", "pydefect, finite-size charge corrections, 8 runs: 2 to 3 s each on 4 vCPUs (Intel Xeon), summing to 17 s.", "Its runs, timed or not, include those on the perfect crystal, and any on an element, but not those behind its hull of competing phases."]}}